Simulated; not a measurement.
{"formula": "BaPdCu2", "space_group": "R3m", "property": "Bader charges", "method": {"name": "r²SCAN, with Bader's analysis of the density", "program": "our DFT code", "known_error": "In our tests on over 100 crystals, our DFT code's and VASP's mean charges of an element differed by 0.01 e in the median, and by about 0.3 e at most, in perchlorates, where our DFT code's match a calculation with all the electrons."}, "notes": ["Sites are numbered by element in the order of the structure's list, and are given only where an element's atoms differ by 0.05 e or more.", "A Bader charge is not an oxidation state: in a salt it's usually smaller, and in an alloy it also counts how the atoms share the space.", "Our own script averages the atoms' charges, and gives any maximum of the density on a bond between two like atoms of a non-metal or metalloid to those atoms.", "Electrons between the atoms, as in an electride, count as an atom's unless the density has a maximum there."], "values": {"mean_charges_e": {"Ba": 1.22, "Pd": -0.79, "Cu": -0.22}, "charges_of_unlike_sites_e": {"Cu1": -0.18, "Cu2": -0.25}, "mean_basin_volumes_Å3": {"Ba": 29.2, "Pd": 23.4, "Cu": 18.1}}, "structure": {"cell": {"a": 4.34, "c": 16.319}, "sites": [["Ba", "3a", 0, 0, 0], ["Pd", "3a", 0, 0, 0.1902], ["Cu", "3a", 0, 0, 0.4983], ["Cu", "3a", 0, 0, 0.8142]], "relaxed_in": "r²SCAN", "starting_structure": "a calculated one from the Alexandria database"}, "ground_state": {"method": "r²SCAN", "program": "our DFT code", "energy_above_hull_meV_per_atom": 59, "magnetic_order": "none"}, "run_times": {"this_property": ["Our DFT code, r²SCAN single point with Bader charges (4 atoms, 2,560 k-points): 48 s on 4 vCPUs (AMD EPYC)."]}}